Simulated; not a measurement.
{"formula": "SrZn(OH)4·H2O", "space_group": "P-1", "property": "refractive index and optical absorption", "method": {"name": "r²SCAN by independent particles, moved to HSE06's gap, without excitons, local fields, phonons or spin–orbit coupling", "program": "dft", "known_error": "In our tests on 54 crystals with direct gaps over 1.2 eV, it missed the refractive index measured below the gap by 3% on average, while Abbe numbers were about a quarter too high, and absorption near the edge was often only half the measured."}, "notes": ["The remaining notes are on the crystal's structure and ground state.", "The gap in r²SCAN is typically 20 to 30% too narrow, by our tests."], "structure": {"cell": {"a": 6.166, "b": 6.324, "c": 7.764, "alpha": 74.98, "beta": 65.69, "gamma": 71.86}, "sites": [["Sr", "2i", 0.058, 0.4071, 0.2523], ["Zn", "2i", 0.4049, 0.7608, 0.23], ["O", "2i", 0.1771, 0.7861, 0.106], ["O", "2i", 0.1829, 0.8961, 0.7098], ["O", "2i", 0.247, 0.3256, 0.9091], ["O", "2i", 0.2805, 0.5144, 0.4307], ["O", "2i", 0.3341, 0.0324, 0.3393], ["H", "2i", 0.0511, 0.017, 0.7782], ["H", "2i", 0.1813, 0.1985, 0.9255], ["H", "2i", 0.236, 0.8129, 0.9682], ["H", "2i", 0.234, 0.9575, 0.5692], ["H", "2i", 0.4194, 0.3987, 0.4448], ["H", "2i", 0.49, 0.0598, 0.3182]], "relaxed_in": "r²SCAN", "starting_structure": "a calculated one from the Materials Project"}, "values": {"refractive_index_at_long_wavelengths": 1.56, "electronic_permittivity": 2.44, "refractive_index_at_589_nm": 1.57, "refractive_index_at_589_nm_by_polarisation": {"at 12° from b": 1.57, "at 31° from c": 1.57, "at 57° from a": 1.59}, "birefringence_at_long_wavelengths": 0.02, "birefringence_at_589_nm": 0.021, "abbe_number": 60, "onset_of_direct_absorption_at_1_per_μm_eV": 5.59, "onset_above_band_gap_eV": 0.05, "onset_of_direct_absorption_at_10_per_μm_eV": 6.79, "direct_absorption_at_589_nm_per_μm": 0, "efficiency_of_an_ideal_solar_cell_0.5_μm_thick_by_direct_absorption_percent": 0.0}, "ground_state": {"method": "r²SCAN", "program": "dft", "energy_above_hull_meV_per_atom": 0, "magnetic_order": "none"}, "notes_on_the_results": {"notes": ["Every transition is moved up by 1.34 eV, which makes the least direct gap 5.56 eV, as in HSE06. That is also its band gap, to within 0.02 eV.", "The transition across r²SCAN's least direct gap, at Γ, is allowed: its Kane energy 2|p|²/m is 2.23 eV, as a mean over polarisations. That is summed over the 2 transitions within about 0.03 eV of the lowest.", "Some polarisation reaches 1 per μm at 5.57 eV, and at 5.94 eV all of them do, a spread of 0.37 eV. The first polarisation lies at 36° from b and the last at 35° from a, 88° apart.", "The onsets share the error of HSE06's gap. In our tests on crystals other than halides to which it gave 4 to 6 eV, HSE06 missed 14 measured band gaps by 0.4 eV on average, nearly always too narrow, and 28 edges of absorption by as much, either way."]}, "run_times": {"this_property": ["HSE06 single point with band energies (26 atoms, 3×3×3 k-mesh, bands at 8 k-points): 20 s on 16 vCPUs (AMD EPYC).", "r²SCAN single point with independent-particle optics, 2 runs (26 atoms, 80 k-points): 10 s (1 k-point for the optics, 50 empty bands) and 2.1 min (74 empty bands) on 16 vCPUs (AMD EPYC).", "Together these used 42 vCPU-minutes."]}}